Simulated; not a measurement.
{"formula": "Pd5HgP", "space_group": "P4/mmm", "property": "optical response and colour of a metal", "method": {"name": "r²SCAN", "program": "dft", "known_error": "In our tests on 21 metals, its reflectance near 633 nm missed the measured one by 4 percentage points in the median, but by 19 to 28 in copper, TiN and AuAl₂, and in an earlier test by 38 in VN."}, "notes": ["The spectrum is that of independent particles, without local fields or spin–orbit coupling. The free electrons' damping isn't calculated, but taken as 0.1 eV. The transitions between bands are smeared by 0.1 eV, and their lifetimes, which would smooth peaks and dips, are left out.", "A reflectance is a flat surface's at normal incidence, and the colour is that of its mirror reflection in daylight. They and ε are means over polarisations. The film is free-standing and has that mean ε, and the sunlight is AM1.5G. The sphere is far smaller than the wavelength, and a value for a range is a mean over photon energy.", "The lowest plasmon is taken as the first energy at which ε₁ rises through zero with an ε₂ under 2, or under 5 if that zero is sharp."], "structure": {"cell": {"a": 3.947, "c": 7.037}, "sites": [["Pd", "1a", 0, 0, 0], ["Pd", "4i", 0, 0.5, 0.3028], ["Hg", "1c", 0.5, 0.5, 0], ["P", "1b", 0, 0, 0.5]], "relaxed_in": "r²SCAN", "starting_structure": "a calculated one from the Materials Project"}, "values": {"unscreened_plasma_energy_of_free_electrons_eV": 4.81, "least_unscreened_plasma_energy_over_polarisations_eV": 4.73, "polarisation_of_plasmon_and_onset": "none, as they are those of the mean ε", "lowest_plasmon_eV": null, "interband_onset_eV": null, "reflectance_percent": {"450 nm": 56, "550 nm": 59, "633 nm": 59, "650 nm": 59}, "permittivity_at_633_nm": {"ε1": -4.3, "ε2": 22}, "interband_ε2": {"0.5 eV": 31, "0.75 eV": 38, "1 eV": 33, "1.25 eV": 29, "1.5 eV": 28, "2 eV": 21, "3 eV": 11, "5 eV": 4.8}, "plasmonic_quality_−ε1/ε2_at_633_nm": 0.2, "colour_CIELAB": {"L*": 81, "a*": -1, "b*": 3, "C*": 3}, "sunlight_absorbed_by_an_opaque_piece_percent": 39, "daylight_through_a_10_nm_film_percent": 23, "width_of_hyperbolic_range_eV": 0.0, "absorption_of_a_small_sphere_in_water_um2_per_um3": {"400 to 700 nm": 17, "700 to 1350 nm": 5.0}, "mean_interband_ε2_from_800_to_2500_nm": 33}, "ground_state": {"method": "r²SCAN", "program": "dft", "energy_above_hull_meV_per_atom": 0, "magnetic_order": "none"}, "notes_on_the_results": {"notes": ["The free electrons' plasma energy is 4.81 eV (4.8 across c and 4.7 along c). The mean ε₁ first rises through zero at 5.47 eV, but with an ε₂ of 4.6 that is too damped to count as a plasmon. With such a loss a zero counts only if its width is under a fifth of its energy, and this one's width is more than that energy. The mean ε has no plasmon up to 24 eV.", "Up to 8 eV, the mean ε₂ of the transitions between bands has a local peak of 38 at 0.8 eV. It is already over 1 at 0.3 eV, the lowest energy that is looked at, so no onset is given.", "At 633 nm, by axis, ε is −7.1 + 22i across c and 1.5 + 21i along c. Depending on the polarisation, it reflects 62% across c and 53% along c, a contrast of 9 points.", "The absorption of a small sphere of it in water has no strong, clear peak between 0.5 and 5 eV, but rises to 76 μm² per μm³ by 5 eV. The sphere's plasmon needs ε₁ near −3.5 and a small ε₂.", "From 1.33 eV to 2.27 eV, ε₁ is negative for one polarisation and positive for another, and that is the widest of several such stretches. But to count as hyperbolic it has to be larger in size than ε₂ in both, and no such range is 0.05 eV wide. Within that stretch it comes nearest at 1.61 eV, where ε is −8.9 + 29i across c and 6.8 + 22i along c."]}, "run_times": {"this_property": ["r²SCAN single point with independent-particle optics (7 atoms, 512 k-points, 59 empty bands): 5.4 min on 4 vCPUs (AMD EPYC)."]}}